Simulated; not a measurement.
{"subject": "A step of wet etching: the Si–Si bond of SiH₂–SiH₂ in the ring SiH₂(SiH₂)₄, attacked in water by HF, with 3 further water molecules", "context": "The cluster is a free molecule that stands for one site of amorphous silicon, with no lattice to hold it. The etchant is met in dilute HF. Clusters and etchants are crossed systematically, so this needn't be a workable etch, and one step's rate isn't a film's etch rate.", "cluster_smiles": "[SiH2]1[SiH2][SiH2:1][SiH2:2][SiH2]1", "etchant_smiles": "[FH:3]", "numbered_atoms": "1 is the centre, 2 leaves it, and 3 or an atom like it attacks. Protons on N, O, S and halogens are free to move, so the names are of the starting forms.", "total_charge": 0, "method": {"search": "A learned potential (OrbMol-v2), with a correction for the solvent that we fitted to DFT, searched at random for the complexes, intermediates and saddles, with protons passing directly or by way of the other molecules. It kept only paths on which the named etchant breaks the named bond, though a water may bind the centre too, and which leave the cluster's other bonds whole. So an attack by another of the molecules, on another bond or on a capping group may be faster. Most of that search ran on a quicker network that we taught to copy the potential, which then refined the lowest. All structures are closed shells, so no path by way of radicals, or of the solid's own electrons and holes, was searched.", "structures_and_vibrations": "B3LYP-D4 in PySCF, in a C-PCM continuum of water with SMD's radii (but at least 2 Å for metals), then converged the lowest candidates, followed each saddle downhill to both its ends by relaxations in short steps, and gave the vibrations, by differences of its forces. Its basis is def2-SVP on H to F, and def2-TZVP on heavier atoms without the main groups' f functions, with diffuse functions on N, chalcogens and halogens. Every structure, vibration and energy here is from DFT or beyond. ", "energies": "Final energies are single points by PySCF, in the def2-TZVPD basis with density fitting, in SMD's continuum of water at 25 °C, with SMD18's radii for Br and I and at least 2 Å for each metal. Elements past Kr have def2's scalar-relativistic core potentials, and there is no other relativity, no spin–orbit coupling and no counterpoise correction. The second continuum is C-PCM, with 1.2 times the van der Waals radii (1.32 Å for H, and at least 2.4 Å for metals) and no surface tensions. The values in a vacuum are on the same structures. There most ions with two or more negative charges don't bind their last electrons, which only the basis holds in. CCSD(T) is a composite estimate of its basis limit in a vacuum, with ωB97M-V's solvation energy added: Hartree–Fock in quadruple zeta, MP2's correlation extrapolated from triple and quadruple zeta (both by PySCF), and Psi4's DLPNO-CCSD(T) less its local MP2 in triple zeta, with its normal cut-offs, but for a tight one on pairs and looser ones on triples. The bases are jun-cc-pV(n+d)Z for H, B to F and Al to Cl, cc-pwCVnZ for the d block, and aug-cc-pwCVnZ less its highest diffuse shell for the heavier p block, with core potentials from Cu on. The d block's outer cores and the heavier p block's d shells are correlated, and other cores are frozen. On 14 small reactions of ours, the local approximation was 0.014 eV (0.6% of their mean size) from canonical CCSD(T) on average, and at most 0.04 eV (3%), and bound every complex a little too weakly.", "charges_and_bond_orders": "Charges, Wiberg's bond orders (both in intrinsic atomic orbitals) and frontier levels are ωB97M-V's in SMD. Atoms are numbered by their lines in that point's own structure, and angles are in degrees.", "free_energies": "A free energy adds to each method's energy the zero-point and thermal terms of a rigid rotor and harmonic oscillator, with Grimme's free-rotor entropy for soft modes, at 1 mol/L. Each state is the lowest arrangement that was found for it, with no symmetry number or entropy of conformers, so values are for one bond. Changes of conformer and of hydrogen bonds, the moves of protons away from an intermediate's centre or within the reactants' and products' complexes, and a metal's uptake of water are all taken to be fast.", "barriers_and_rates": "The barrier is the largest rise in free energy along the path, from the separate reactants, their complex, or any intermediate that is reached before that rise's top. B3LYP-D4, with estimated thermal terms, judges which minima off the path are so reached. But where such a minimum seemed deep enough to raise the barrier, and its way in lay within about 30 kJ/mol of that top, ωB97M-V at 25 °C settles it for all methods. Every method's barrier is along the path that is lowest by ωB97M-V, which needn't be its own lowest. Rates are Eyring's, with no tunnelling or recrossing. The continuum is that of pure water at 25 °C at every temperature, which is a rough stand-in for a hot or concentrated bath, and its own entropy is counted in the energy. Bringing molecules together costs a gas's entropy here, so a barrier from the separate reactants probably grows too fast with temperature, by roughly 15 kJ/mol in 100 K, and these rates give no reliable activation energy."}, "known_errors": "These calculations missed their check against measurements, in every method. On 31 measured rates of molecules in water, ωB97M-V's barriers are 13 kJ/mol (17%) off on average, which is over a hundredfold in rate. It orders 49 of 53 clearly different pairs of molecules' rates rightly, but its differences are about as far off as the measured ones are large. Against 19 etch rates of Si, Ge and their compounds, each taken as one site's barrier, it's 27 kJ/mol (30%) off, and orders only 16 of 21 clear pairs rightly, so it doesn't predict selectivities. Its 22 activation energies are 30 kJ/mol (51%) too low on average. No molecule tested an oxidation, fluoride's attack on Si, or any bond of Si or Ge but Si–O, and nothing tested HfO₂, ZrO₂, a low-k film or any III–V compound but AlN. For Si–Si and Si–H bonds, ωB97M-V's barriers are 4 kJ/mol (5%) off on average against five etch rates of silicon, in baths with no oxidant. In our own tests, three new searches in place of the one, with an earlier and less thorough way of following them up, moved 102 barriers by 4 kJ/mol (6%) on average, 13 of them by over 10, and by at most 26. Converging and vibrating the structures again in a triple-zeta basis on every atom moved 21 smaller cases' barriers by 1.2 kJ/mol (1.4%) on average, and by at most 4. The forces leave out the grid's response. Adding it, on a finer grid, moved 34 structures' free energies by 0.3 kJ/mol on average (0.4% of a typical barrier), and by at most 3.", "separate_reactants": {"about": "The zero of every level is the cluster alone at 1 mol/L, and the etchant together with its waters at 1 mol/L, each in the continuum.", "cluster": {"centre": "Si3", "centre's_charge": 0.21, "centre's_neighbours": [{"atoms": "Si3–Si4", "group": "SiH₂(Si), which leaves", "length_ang": 2.362, "bond_order": 1.0, "charge": 0.22}, {"atoms": "Si3–Si2", "group": "SiH₂(Si)", "length_ang": 2.353, "bond_order": 1.0, "charge": 0.22, "angle_from_the_leaving_atom": 105}, {"atoms": "Si3–H10", "group": "H", "length_ang": 1.488, "bond_order": 0.96, "charge": -0.1, "angle_from_the_leaving_atom": 113}, {"atoms": "Si3–H11", "group": "H", "length_ang": 1.489, "bond_order": 0.96, "charge": -0.11, "angle_from_the_leaving_atom": 109}], "highest_filled_eV": -9.359, "lowest_empty_eV": 0.738}, "etchant_with_its_waters": {"molecules": "HF + 3 H₂O", "highest_filled_eV": -11.694}}, "mechanism": "direct: no adduct of the new group was found to lie on the path", "lowest_path_found": [{"point": "the reactants' complex", "molecules": "Si₅H₁₀ + HF + 3 H₂O", "free_energy_at_25_C_kJ_per_mol": {"ωB97M-V": 25.7, "PBE0-D3(BJ)": 28.8, "r²SCAN-D4": 27.8, "LC-ωPBE-D3(BJ)": 25.9, "CCSD(T)": 31.0, "ωB97M-V in C-PCM": 30.2}, "energy_without_thermal_terms_by_ωB97M-V_kJ_per_mol": -27.5, "centre": "Si3", "centre's_charge": 0.22, "centre's_neighbours": [{"atoms": "Si3–Si4", "group": "SiH₂(Si), which leaves", "length_ang": 2.356, "bond_order": 1.0, "charge": 0.22}, {"atoms": "Si3–Si2", "group": "SiH₂(Si)", "length_ang": 2.357, "bond_order": 1.0, "charge": 0.21, "angle_from_the_leaving_atom": 107}, {"atoms": "Si3–H14", "group": "H", "length_ang": 1.491, "bond_order": 0.96, "charge": -0.11, "angle_from_the_leaving_atom": 110}, {"atoms": "Si3–H15", "group": "H", "length_ang": 1.486, "bond_order": 0.96, "charge": -0.11, "angle_from_the_leaving_atom": 111}], "imaginary_modes_counted_as_real_per_cm": ["6i"]}, {"point": "saddle 1", "what": "Between the two ends of its descents, Si3–F6 forms, Si3–Si4 breaks, H20 moves from O8 to O7, H22 moves from O7 to Si4, H23 moves from O9 to O8 and H26 moves from F6 to O9.", "unstable_mode_per_cm": "53i", "that_mode_mostly_changes": ["Si3–Si4", "Si4–H22", "O8–H20"], "free_energy_at_25_C_kJ_per_mol": {"ωB97M-V": 103.5, "PBE0-D3(BJ)": 108.0, "r²SCAN-D4": 102.7, "LC-ωPBE-D3(BJ)": 118.1, "CCSD(T)": 120.0, "ωB97M-V in C-PCM": 115.5}, "energy_without_thermal_terms_by_ωB97M-V_kJ_per_mol": 53.9, "centre": "Si3", "centre's_charge": 0.82, "centre's_neighbours": [{"atoms": "Si3–Si4", "group": "SiH₂(Si), which leaves", "length_ang": 3.311, "bond_order": 0.17, "charge": -0.27}, {"atoms": "Si3–Si2", "group": "SiH₂(Si)", "length_ang": 2.351, "bond_order": 0.98, "charge": 0.16, "angle_from_the_leaving_atom": 81}, {"atoms": "Si3–F6", "group": "F", "length_ang": 1.679, "bond_order": 0.53, "charge": -0.6, "hydrogen_bonds_accepted": 1, "angle_from_the_leaving_atom": 174}, {"atoms": "Si3–H14", "group": "H", "length_ang": 1.479, "bond_order": 0.92, "charge": -0.14, "angle_from_the_leaving_atom": 72}, {"atoms": "Si3–H15", "group": "H", "length_ang": 1.476, "bond_order": 0.92, "charge": -0.16, "angle_from_the_leaving_atom": 80}], "other_changing_bonds": [{"atoms": "Si4–H22", "length_ang": 2.202, "bond_order": 0.21}, {"atoms": "O7–H20", "length_ang": 1.09, "bond_order": 0.55}, {"atoms": "O7–H22", "length_ang": 1.045, "bond_order": 0.64}, {"atoms": "O8–H20", "length_ang": 1.377, "bond_order": 0.28}]}, {"point": "the products' complex", "molecules": "Si₅H₁₁F + 3 H₂O", "free_energy_at_25_C_kJ_per_mol": {"ωB97M-V": -60.2, "PBE0-D3(BJ)": -29.9, "r²SCAN-D4": -41.5, "LC-ωPBE-D3(BJ)": -46.1, "CCSD(T)": -49.4, "ωB97M-V in C-PCM": -57.4}, "energy_without_thermal_terms_by_ωB97M-V_kJ_per_mol": -103.2, "centre": "Si3", "centre's_charge": 0.9, "centre's_neighbours": [{"atoms": "Si3–Si4", "group": "SiH₃(Si), which leaves", "length_ang": 4.641, "bond_order": 0, "charge": 0.4}, {"atoms": "Si3–Si2", "group": "SiH₂(Si)", "length_ang": 2.343, "bond_order": 0.97, "charge": 0.18}, {"atoms": "Si3–F6", "group": "F", "length_ang": 1.672, "bond_order": 0.54, "charge": -0.63, "hydrogen_bonds_accepted": 0}, {"atoms": "Si3–H14", "group": "H", "length_ang": 1.479, "bond_order": 0.92, "charge": -0.16}, {"atoms": "Si3–H15", "group": "H", "length_ang": 1.478, "bond_order": 0.92, "charge": -0.17}]}], "barrier": {"at_25_C_kJ_per_mol": {"ωB97M-V": 103.5, "PBE0-D3(BJ)": 108.0, "r²SCAN-D4": 102.7, "LC-ωPBE-D3(BJ)": 118.1, "CCSD(T)": 120.0, "ωB97M-V in C-PCM": 115.5}, "range_over_the_methods_kJ_per_mol": 17.3, "that_range_as_percent_of_ωB97M-V's_barrier": 17, "by_ωB97M-V_it_runs": "from the separate reactants to saddle 1", "its_parts_by_ωB97M-V_kJ_per_mol": {"energy_in_a_vacuum": 90.9, "the_continuum": -37.0, "zero_point_energy": 0.0, "thermal_enthalpy": 1.2, "minus_T_times_entropy": 48.4}, "the_same_rise_by_the_structures'_B3LYP-D4_kJ_per_mol": 123.1}, "rates": [{"celsius": 25, "barrier_by_ωB97M-V_kJ_per_mol": 103.5, "log10_of_the_rate_per_second_with_1_mol_per_L_of_etchant": {"ωB97M-V": -5.3, "PBE0-D3(BJ)": -6.1, "r²SCAN-D4": -5.2, "LC-ωPBE-D3(BJ)": -7.9, "CCSD(T)": -8.2, "ωB97M-V in C-PCM": -7.4}, "log10_of_the_dilute_rate_constant_from_the_separate_reactants_by_ωB97M-V_L_per_mol_s": -5.3}, {"celsius": 80, "barrier_by_ωB97M-V_kJ_per_mol": 113.1, "log10_of_the_rate_per_second_with_1_mol_per_L_of_etchant": {"ωB97M-V": -3.9, "PBE0-D3(BJ)": -4.5, "r²SCAN-D4": -3.7, "LC-ωPBE-D3(BJ)": -6.0, "CCSD(T)": -6.3, "ωB97M-V in C-PCM": -5.6}}], "net_reaction": {"about": "That bond's reaction with the neutral reagent, between separate molecules in the continuum with no explicit water, each at 1 mol/L but for water, which is pure. Against eight measured equilibria, ωB97M-V's net reactions are 28 kJ/mol (109%) too favourable for the four in which HF replaces a borate's OH, and 6 (47%) off on average for the rest. Against the NBS tables (Wagman et al., J. Phys. Chem. Ref. Data 11, Suppl. 2, 1982), ωB97M-V in SMD hydrates a lone HF 14 kJ/mol (43%) too weakly, and a water 4 kJ/mol (16%) too strongly, which by itself makes the side with HF too high.", "smiles": "F + [SiH2]1[SiH2][SiH2][SiH2][SiH2]1 >> F[SiH2][SiH2][SiH2][SiH2][SiH3]", "free_energy_at_25_C_kJ_per_mol": {"ωB97M-V": -85.5, "PBE0-D3(BJ)": -63.6, "r²SCAN-D4": -79.7, "LC-ωPBE-D3(BJ)": -72.8, "CCSD(T)": -76.9, "ωB97M-V in C-PCM": -85.3}, "energy_without_thermal_terms_by_ωB97M-V_kJ_per_mol": -115.8}, "other_saddles_or_held_points": {"about": "These are the structures' own B3LYP-D4 energies, with no thermal terms, above the reactants' complex. None is on the paths above.", "list": [{"between": ["an intermediate with the bond broken and a new group on the centre", "an adduct"], "is_a_saddle": true, "energy_kJ_per_mol": 90.1, "changing_bonds_ang": ["Si–Si 2.80"]}, {"between": ["the products' complex", "an intermediate with the bond broken and a new group on the centre"], "is_a_saddle": true, "energy_kJ_per_mol": 92.6, "changing_bonds_ang": ["Si–O 2.88", "Si–H 2.15", "O–H 1.18", "O–H 1.24", "O–H 1.05"]}]}, "starts_in_the_search": 9218, "series": ["SiH₂ in a ring of SiH₂, in which what changes is the ring's size", "SiH₂–SiH₂ in the ring SiH₂(SiH₂)₄ with each etchant"], "structures_ang": {"the separate cluster": ["Si -0.407 1.244 -1.464", "Si 0.150 1.816 0.748", "Si 1.301 -0.106 1.468", "Si 0.106 -1.907 0.516", "Si -1.144 -0.985 -1.268", "H 0.828 1.282 -2.296", "H -1.418 2.142 -2.084", "H 0.944 3.068 0.868", "H -1.100 1.974 1.542", "H 1.418 -0.213 2.947", "H 2.675 -0.083 0.892", "H -0.813 -2.508 1.521", "H 1.030 -2.972 0.040", "H -2.588 -0.993 -0.901", "H -0.983 -1.759 -2.528"], "the reactants' complex": ["Si -2.463 -0.906 1.218", "Si -0.756 0.249 2.363", "Si 1.309 -0.415 1.439", "Si 0.891 -2.309 0.100", "Si -1.437 -2.455 -0.234", "F 2.348 2.766 -1.805", "O -0.002 3.119 -0.330", "O -0.619 0.556 -1.060", "O 1.574 0.614 -2.587", "H -3.330 0.037 0.460", "H -3.337 -1.616 2.195", "H -0.939 1.723 2.262", "H -0.794 -0.104 3.811", "H 2.279 -0.746 2.522", "H 1.905 0.681 0.633", "H 1.378 -3.533 0.796", "H 1.618 -2.217 -1.197", "H -1.787 -2.160 -1.650", "H -1.913 -3.838 0.057", "H 2.064 1.844 -2.143", "H 0.174 3.168 0.622", "H 0.881 3.131 -0.753", "H -1.442 0.553 -1.572", "H -0.509 1.491 -0.753", "H 2.169 -0.109 -2.334", "H 0.736 0.476 -2.059"], "saddle 1": ["Si -3.074 0.441 -0.785", "Si -1.414 0.056 0.832", "Si -0.020 -1.714 0.159", "Si 0.168 0.184 -2.548", "Si -1.867 1.373 -2.566", "F -0.121 -2.811 1.426", "O 2.332 1.071 -0.339", "O 2.165 0.828 2.108", "O 1.735 -1.571 3.273", "H -4.167 1.288 -0.225", "H -3.678 -0.874 -1.146", "H -1.990 -0.321 2.158", "H -0.613 1.291 1.039", "H -0.519 -2.495 -0.993", "H 1.438 -1.488 0.096", "H -0.219 -1.067 -3.299", "H 0.953 0.901 -3.629", "H -2.707 1.423 -3.804", "H -1.640 2.799 -2.175", "H 2.209 0.931 0.735", "H 2.343 2.028 -0.522", "H 1.552 0.665 -0.904", "H 2.000 -0.080 2.486", "H 1.450 1.389 2.451", "H 2.561 -2.074 3.357", "H 1.121 -2.174 2.817"], "the products' complex": ["Si 0.604 -1.227 -1.167", "Si -1.489 -1.897 -0.336", "Si -2.373 -0.337 1.172", "Si 1.847 -1.834 2.393", "Si 1.909 -0.350 0.576", "F -2.517 -1.196 2.599", "O -0.292 2.865 -0.581", "O 1.866 2.430 -2.241", "O -2.195 0.972 -0.936", "H 1.313 -2.412 -1.727", "H 0.451 -0.235 -2.265", "H -2.443 -2.123 -1.456", "H -1.297 -3.204 0.358", "H -3.772 0.088 0.952", "H -1.472 0.758 1.588", "H 2.639 -1.328 3.546", "H 2.387 -3.162 1.996", "H 3.317 -0.144 0.136", "H 1.366 0.963 1.014", "H 1.679 1.670 -2.816", "H 0.054 2.718 0.313", "H 0.439 -2.018 2.834", "H -3.029 1.442 -1.089", "H 2.033 3.164 -2.853", "H -1.508 1.682 -0.833", "H 0.482 2.715 -1.176"]}, "run_times": ["search by a learned potential (OrbMol-v2) plus a model of solvation (26 atoms): 574 s on 32 vCPUs (Intel Xeon).", "convergence of saddles, with the descents to their ends, by B3LYP-D4 in C-PCM water, in PySCF, 13 runs (26 atoms): 70 to 2,895 s each on 8 vCPUs (AMD EPYC, Intel Xeon).", "relaxation of the lowest candidates by B3LYP-D4 in C-PCM water, in PySCF, 3 runs (17 to 26 atoms): 208 to 481 s each on 8 vCPUs (AMD EPYC, Intel Xeon).", "vibrations by B3LYP-D4 in C-PCM water, in PySCF, 5 runs (15 to 26 atoms): 135 to 1,142 s each on 16 vCPUs (AMD EPYC, Intel Xeon).", "search by a learned potential (OrbMol-v2) plus a model of solvation, 3 runs (11 to 17 atoms): 31 to 238 s each on 16 vCPUs (AMD EPYC).", "relaxation of the lowest candidates by B3LYP-D4 in C-PCM water, in PySCF, 3 runs (2 to 15 atoms): 12 to 117 s each on 4 vCPUs (AMD EPYC).", "vibrations by B3LYP-D4 in C-PCM water, in PySCF, 2 runs (2 to 11 atoms): 7 to 113 s each on 4 vCPUs (AMD EPYC).", "search by a learned potential (OrbMol-v2) plus a model of solvation (2 atoms): 11 s on 4 vCPUs (AMD EPYC).", "def2-TZVPD single points in PySCF, in four functionals in SMD water, and in ωB97M-V also in C-PCM and a vacuum, 7 runs (2 to 26 atoms): 11 to 760 s each on 4 vCPUs (AMD EPYC)."]}